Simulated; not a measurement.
{"formula": "LiTiCoSn", "space_group": "F-43m", "property": "relaxed structure and formation energy", "method": {"name": "r²SCAN", "program": "dft", "known_error": "On alloys and other crystals with few anions or none in our tests, it missed measured formation enthalpies by 0.05 eV per atom and volumes by 1.5% on average. Its competing phases and elements may have used any of our builds. Put on one zero, their energies agreed within 0.13 meV per atom in nine of ten, but about one magnetic run in fifty ended in another state."}, "notes": ["A learned potential took the relaxation's first steps, and DFT finished it. No distortion of lower symmetry was looked for, except any that an order of spins or orbitals brings, so the crystal may be unstable against one.", "The values with spin–orbit coupling rest on a further run, with no atom moved. All the others leave it out.", "The hull is built from a list of measured and predicted phases of these elements, in the same method. Most of those were relaxed by a learned potential and then loosely by DFT, which in a few left the potential's cell as it was.", "In our tests the cohesive energies of 22 transition metals missed by 0.4 eV per atom on average, and a compound carries its elements' errors in proportion.", "Our list of phases has no other structure of this formula, so none was compared.", "r²SCAN puts the magnetic metals Cr, Fe and Co too low in energy beside many of their compounds, so one that has been made can seem unstable, most of all where that element is among its competing phases. In our tests, the formation energies of CoSb, Co₂P, Zr₂Co, HfCo₂, FeGe, FeSi and Cr₃Si lay about 0.1 to 0.2 eV per atom above measured ones, but those of Pt's alloys with Cr or Fe (CrPt₃, FePt, FePt₃ and Fe₃Pt) lay about as far below.", "In an intermetallic compound, boride, carbide or silicide of a transition metal, the gap in r²SCAN can be too wide as well as too narrow."], "structure": {"cell": {"a": 6.065}, "sites": [["Li", "4a", 0, 0, 0], ["Ti", "4c", 0.25, 0.25, 0.25], ["Co", "4b", 0.5, 0.5, 0.5], ["Sn", "4d", 0.75, 0.75, 0.75]], "relaxed_in": "r²SCAN", "before_relaxation": {"source": "a calculated one from the Open Quantum Materials Database", "space_group": "F-43m", "cell": {"a": 6.082}, "sites": [["Li", "4a", 0, 0, 0], ["Ti", "4c", 0.25, 0.25, 0.25], ["Co", "4b", 0.5, 0.5, 0.5], ["Sn", "4d", 0.75, 0.75, 0.75]]}}, "values": {"formation_energy_eV_per_atom": -0.384, "energy_above_hull_meV_per_atom": 25, "cohesive_energy_eV_per_atom": 3.95, "band_gap_eV": 1.15, "gap_is_direct": false, "least_direct_gap_eV": 1.63, "density_g_per_cm3": 6.92, "volume_Å3_per_atom": 13.95, "magnetic_order": "none", "formation_energy_with_spin_orbit_eV_per_atom": -0.384, "band_gap_with_spin_orbit_eV": 1.14, "least_direct_gap_with_spin_orbit_eV": 1.61, "dimensions_of_bonding": 3, "is_polar": false, "nearest_neighbours_Å": {"Li–Sn": 2.63, "Li–Ti": 2.63, "Ti–Co": 2.63}, "neighbours": {"Li": "4 Ti at 2.63 Å, 4 Sn at 2.63 Å and 6 Co at 3.03 Å", "Ti": "4 Li at 2.63 Å, 4 Co at 2.63 Å and 6 Sn at 3.03 Å", "Co": "4 Ti at 2.63 Å, 4 Sn at 2.63 Å and 6 Li at 3.03 Å", "Sn": "4 Li at 2.63 Å, 4 Co at 2.63 Å and 6 Ti at 3.03 Å"}, "lowest_mixture_of_other_formulas": [{"formula": "Ti2Co3Sn", "space_group": "P-3m1", "share_of_atoms": 0.493, "formation_energy_eV_per_atom": -0.391, "structure_is_from": "Alexandria"}, {"formula": "Li13Sn5", "space_group": "P-3m1", "share_of_atoms": 0.346, "formation_energy_eV_per_atom": -0.439, "structure_is_from": "the Materials Project"}, {"formula": "Ti6Sn5", "space_group": "P6_3/mmc", "share_of_atoms": 0.154, "formation_energy_eV_per_atom": -0.397, "structure_is_from": "the Materials Project"}, {"formula": "Co2TiSn", "space_group": "Fm-3m", "share_of_atoms": 0.007, "formation_energy_eV_per_atom": -0.373, "structure_is_from": "the Materials Project"}], "energy_above_that_mixture_meV_per_atom": 25}, "notes_on_the_results": {"notes": ["The formation energy is relative to bcc Li, ω-Ti (lower in r²SCAN than its usual form), ferromagnetic fcc Co (lower in r²SCAN than its usual form) and grey Sn.", "The relaxed crystal is itself among the listed phases, one from OQMD.", "No moments survive from a start with parallel spins.", "The band gap is indirect, from L to X. The least direct gap lies at a point near k = (0.33, 0.33, 0). Here k is in the reciprocal axes of the conventional cell."]}, "run_times": {"relaxation_and_ground_state": ["The learned potential PET-OMat, first guess at the structure, which DFT may not use (4 atoms): 8 s on 4 vCPUs (Intel Xeon).", "r²SCAN single point, 3 runs (4 atoms): from 5 s (9×9×9 k-mesh) to 8 s (6×6×6 k-mesh, spin-polarised) on 4 vCPUs, summing to 18 s.", "r²SCAN relaxation (4 atoms, 6×6×6 k-mesh, 5 steps): 5 s on 4 vCPUs (Intel Xeon 6975P-C).", "r²SCAN single point with band energies, 2 runs (4 atoms, 6×6×6 k-mesh): 3 s (bands at 21 k-points) and 6 s (bands at 47 k-points) on 4 vCPUs.", "r²SCAN+SOC single point with band energies (4 atoms, 5×5×5 k-mesh, bands at 9 k-points): 5 s on 4 vCPUs (AMD EPYC 9R45).", "Together these used 3.0 vCPU-minutes."]}}